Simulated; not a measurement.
{"formula": "Ca2SnGeN4", "space_group": "Pmn2_1", "property": "band gap", "method": {"name": "HSE06, without phonons or spin–orbit coupling, but for the values that name the coupling", "program": "dft", "known_error": "In our tests on 150 semiconductors to which it gave 1 to 4 eV, HSE06 missed the measured gap by 0.3 eV on average, and was up to about 1 eV too narrow in ionic ones."}, "notes": ["The change that spin–orbit coupling makes to the gap is from HSE06 made self-consistent with it.", "Coordinates of k are in the reciprocal axes of the conventional cell."], "structure": {"cell": {"a": 6.753, "b": 6.608, "c": 5.441}, "sites": [["Ca", "4b", 0.2484, 0.1703, 0], ["Sn", "2a", 0, 0.3564, 0.4799], ["Ge", "2a", 0, 0.6546, 0.9745], ["N", "2a", 0, 0.3951, 0.1025], ["N", "2a", 0, 0.6341, 0.6358], ["N", "4b", 0.234, 0.8088, 0.053]], "relaxed_in": "r²SCAN", "starting_structure": "a calculated one from the Alexandria database"}, "values": {"band_gap_eV": 2.1, "gap_type": "indirect", "valence_top_at": "zone-boundary point k = (0, 0.5, 0)", "conduction_bottom_at": "Γ", "least_direct_gap_eV": 2.15, "least_direct_gap_at": "Γ", "band_gap_with_spin_orbit_eV": 2.1, "least_direct_gap_with_spin_orbit_eV": 2.15}, "ground_state": {"method": "r²SCAN", "program": "dft", "energy_above_hull_meV_per_atom": 96, "band_gap_eV": 1.29, "band_gap_with_spin_orbit_eV": 1.29, "magnetic_order": "none"}, "run_times": {"this_property": ["HSE06 single point with band energies, 2 runs (16 atoms): 27 s (3×3×3 k-mesh, bands at 2 k-points) and 39 s (64 k-points, bands at 1 k-point) on 16 vCPUs (AMD EPYC).", "HSE06+SOC single point with band energies (16 atoms, 3×3×3 k-mesh, bands at 2 k-points): 2.6 min on 16 vCPUs (AMD EPYC).", "Together these used 59 vCPU-minutes."]}}